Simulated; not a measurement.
{"material": "HfO2 with Y on 6.25% of the cation sites and Nb on 6.25% of the cation sites, as a (001) film at 0% biaxial strain", "wanted": "its permittivity, stiffness and piezoelectric constants", "series": ["Fluorite oxides with 2 Y on cation sites and 2 Nb on cation sites, in a cell of 32 formula units, as a (001) film at 0% strain: the host changes", "HfO2 with 2 X on cation sites and 2 Nb on cation sites, in a cell of 32 formula units, as a (001) film at 0% strain: the element X changes", "HfO2 with 2 Y on cation sites and 2 Nb on cation sites, in a cell of 32 formula units, as a (001) film: the strain changes"], "method": "Plane-wave PAW DFT in our DFT code, at 0 K, in a neutral periodic cell of 32 formula units, Hf28Y2Nb2O64, with a smooth cutoff centred at 570 eV (510 in HSE06). Structures were searched with the learned potential PET-MAD, and relaxed on the forces of r²SCAN+rVV10. The cations are in one fixed quasi-random arrangement. The search for the tetragonal phase leans against forms in which Hf and Zr lose their eighth bond, so such a form can lie lower. The film is a bulk cell with no surfaces, whose plane is held at this strain from the same composition's stress-free polar phase (positive is tensile). It can stretch and shear out of that plane. The other phases are clamped to that plane, each in the lowest of the orientations that fit it best. One that wasn't found may last in an orientation that fits less well. Values in r²SCAN, PBEsol and LDA are each relaxed again in that functional, on its own lattice. Gaps are between the last filled and the first empty level on four k-points that include Γ, after a search for lower electronic states, and HSE06's are on the r²SCAN+rVV10 structures. Optical permittivities and Born charges are by perturbation theory, on k-points that our DFT code refines. The ions' harmonic response, the stiffness and the Berry phases are by finite differences on the k-point (¼, ¼, ¼).", "definitions": "Permittivities are relative and at fixed strain, stiffnesses are at fixed field, and piezoelectric constants are the proper ones. All are those of one domain, with no part from moving walls, hopping defects or a change of phase. Axes 1, 2 and 3 are x, y and z, which lie along or near each cell's a, b and c. In the polar phase a is the long axis, and c points along the polarisation as counted from the fluorite structure. The tetragonal phase has a cell like the fluorite's, and its fourfold axis is that of its largest shift, which is usually a. d33f is along the normal of the film, with the plane across it clamped. A mean is a third of the trace. Stiffnesses are the slopes of the stress in the strained state, and C13 is that of σ3. The effective polar frequency is that at which one vibration with all the Born charges' strength would give the ions' part of the permittivity. The shifts are means along axis 3, for a field or a strain along it, and linearity is tested only there. Coordinations are Hoppe's effective ones.", "known_errors": ["Mean errors of r²SCAN+rVV10 against measurements at room temperature, with marks that were set beforehand: monoclinic and polar fluorites' static permittivity, 17% on 4 values (mark 25%); bulk yttria-stabilised zirconia's static permittivity, 21% on 4 values (mark 20%) and 44% on 1 change with doping, which misses; doped tetragonal and cubic films' static permittivity, 41% on 6 values (mark 25%), which misses; yttria-stabilised zirconia's optical permittivity, 9% on 1 value (mark 10%).", "For HfO2 and its alloys alone, the sizes were off by these amounts: static permittivity −31 to +145% (8 values).", "For ZrO2 and its alloys alone, the sizes were off by these amounts: static permittivity −11 to +27% (6 values); optical permittivity +9% (1 value).", "Laboratories differ by up to about half on these permittivities. Stiffnesses, piezoelectric constants, strained films and uncompensated vacancies weren't checked against measurements.", "Against denser k-meshes, in one or two doped cells, the semilocal permittivities, stiffnesses and e33 moved by 0.2% at most, and the shears' e by under 2%, but the one k-point splits tetragonal HfO2's two equal principal values by up to 6%.", "In 16 polar cells VASP, along our DFT code's patterns of shifts, differed on average by 2.9% in the ions' part of ε33, 3.7% in e33 and 0.6% in C33.", "In 3 doped hafnias, the standard deviation between two or three quasi-random arrangements was 0 to 2% in the monoclinic phase's mean static permittivity, 1 to 5% in the polar one's, 18 to 39% in the tetragonal one's and 7 to 43% in e33.", "In 5 doped zirconias, the standard deviation between two or three quasi-random arrangements was 0 to 1% in the monoclinic phase's mean static permittivity, 1 to 10% in the polar one's, 2 to 7% in the tetragonal one's and 3 to 32% in e33."], "doubts": ["Some of these results are doubtful; see the notes after them."], "phases": {"polar orthorhombic (Pca2₁)": {"mean_static_permittivity": {"r²SCAN+rVV10": 22.2, "r²SCAN": 23.0, "PBEsol": 23.6, "LDA": 22.2}, "static_permittivity_normal_to_the_film": {"r²SCAN+rVV10": 22.6, "r²SCAN": 23.5, "PBEsol": 23.5, "LDA": 22.0}, "static_permittivity_11_22_33": {"r²SCAN+rVV10": [19.7, 24.2, 22.6], "r²SCAN": [20.2, 25.3, 23.5], "PBEsol": [21.0, 26.2, 23.5], "LDA": [19.9, 24.7, 22.0]}, "mean_optical_permittivity": {"r²SCAN+rVV10": 4.81, "r²SCAN": 4.79, "PBEsol": 5.23, "LDA": 5.25}, "e33_C_per_m2": {"r²SCAN+rVV10": -1.45, "r²SCAN": -1.34, "PBEsol": -1.38, "LDA": -1.51}, "e31_C_per_m2": {"r²SCAN+rVV10": -1.72, "r²SCAN": -2.04, "PBEsol": -1.67, "LDA": -1.34}, "e32_C_per_m2": {"r²SCAN+rVV10": -1.52, "r²SCAN": -1.55, "PBEsol": -1.46, "LDA": -1.39}, "e15_C_per_m2": {"r²SCAN+rVV10": -0.24, "r²SCAN": -0.31, "PBEsol": -0.24, "LDA": -0.16}, "e24_C_per_m2": {"r²SCAN+rVV10": 0.69, "r²SCAN": 0.69, "PBEsol": 0.73, "LDA": 0.76}, "d33f_pm_per_V": {"r²SCAN+rVV10": -3.72, "r²SCAN": -3.42, "PBEsol": -3.67, "LDA": -3.9}, "C11_C22_C33_GPa": {"r²SCAN+rVV10": [391, 406, 394], "r²SCAN": [363, 403, 396], "PBEsol": [374, 388, 378], "LDA": [415, 409, 391]}, "C23_C13_C12_GPa": {"r²SCAN+rVV10": [132, 115, 151], "r²SCAN": [130, 105, 138], "PBEsol": [129, 115, 147], "LDA": [138, 132, 168]}, "C44_C55_C66_GPa": {"r²SCAN+rVV10": [94, 94, 135], "r²SCAN": [92, 87, 129], "PBEsol": [87, 88, 127], "LDA": [93, 97, 138]}, "gap_eV": {"r²SCAN+rVV10": 3.55, "r²SCAN": 3.55, "PBEsol": 3.13, "LDA": 3.16, "HSE06": 4.66}, "lattice_constants_A": {"r²SCAN+rVV10": [5.24, 5.03, 5.056], "r²SCAN": [5.257, 5.043, 5.072], "PBEsol": [5.236, 5.029, 5.054], "LDA": [5.189, 4.989, 5.009]}, "what_explains_them_in_r²SCAN+rVV10": {"angles_deg": [89.7, 89.9, 90.0], "volume_per_cation_site_A3": 33.32, "density_g_per_cm3": 9.944, "by_element": {"Y": {"coordination": 6.8, "bond_A": 2.257, "bader_charge_e": 2.25, "mean_born_charge_e": 4.01, "shift_against_O_pm_per_MV_per_cm": 0.8, "shift_against_O_pm_per_percent_of_strain": -1.59}, "Hf": {"coordination": 6.7, "bond_A": 2.131, "bader_charge_e": 2.73, "mean_born_charge_e": 5.23, "shift_against_O_pm_per_MV_per_cm": 0.71, "shift_against_O_pm_per_percent_of_strain": -1.04}, "Nb": {"coordination": 6.5, "bond_A": 2.045, "bader_charge_e": 2.88, "mean_born_charge_e": 6.16, "shift_against_O_pm_per_MV_per_cm": 0.74, "shift_against_O_pm_per_percent_of_strain": -1.0}, "O": {"coordination": 3.4, "bond_A": 2.128, "bader_charge_e": -1.36, "mean_born_charge_e": -2.6}}, "mean_stress_in_the_plane_GPa": 0.0, "anions'_mean_polar_shift_A": 0.285, "effective_polar_frequency_per_cm": 305, "ions'_part_of_the_permittivity_33": {"linear": 17.9, "between fields of ±1 MV/cm": 17.9}, "with_the_ions_clamped": {"e33_C_per_m2": 0.63, "C33_GPa": 448}, "ions'_part_of_e33_C_per_m2": {"linear": -2.08, "between strains of ±0.5%": -2.08}}}, "tetragonal (P4₂/nmc)": {"orientation": "It has its fourfold axis in the film's plane.", "mean_static_permittivity": {"r²SCAN+rVV10": 46.9, "r²SCAN": 44.0, "PBEsol": 51.3, "LDA": 45.9}, "static_permittivity_normal_to_the_film": {"r²SCAN+rVV10": 56.9, "r²SCAN": 52.8, "PBEsol": 61.3, "LDA": 58.0}, "static_permittivity's_principal_values": {"r²SCAN+rVV10": [18.3, 52.6, 69.8], "r²SCAN": [18.3, 47.5, 66.2], "PBEsol": [19.6, 54.8, 79.4], "LDA": [19.3, 56.2, 62.3]}, "mean_optical_permittivity": {"r²SCAN+rVV10": 4.77, "r²SCAN": 4.73, "PBEsol": 5.18, "LDA": 5.23}, "gap_eV": {"r²SCAN+rVV10": 3.78, "r²SCAN": 3.82, "PBEsol": 3.37, "LDA": 3.32, "HSE06": 4.9}, "lattice_constants_A": {"r²SCAN+rVV10": [5.24, 5.03, 5.069], "r²SCAN": [5.257, 5.043, 5.086], "PBEsol": [5.236, 5.029, 5.066], "LDA": [5.189, 4.989, 5.018]}, "share_of_Hf_and_Zr_with_eight_bonds_of_those_that_vacancies_allow": {"r²SCAN+rVV10": 0.71, "r²SCAN": 0.61, "PBEsol": 0.61, "LDA": 0.79}, "what_explains_them_in_r²SCAN+rVV10": {"angles_deg": [90.0, 91.7, 90.0], "volume_per_cation_site_A3": 33.39, "density_g_per_cm3": 9.923, "by_element": {"Y": {"coordination": 7.6, "bond_A": 2.3, "bader_charge_e": 2.26, "mean_born_charge_e": 3.99, "shift_against_O_pm_per_MV_per_cm": 1.78}, "Hf": {"coordination": 6.5, "bond_A": 2.128, "bader_charge_e": 2.74, "mean_born_charge_e": 5.27, "shift_against_O_pm_per_MV_per_cm": 2.2}, "Nb": {"coordination": 4.3, "bond_A": 1.913, "bader_charge_e": 2.84, "mean_born_charge_e": 6.03, "shift_against_O_pm_per_MV_per_cm": 2.02}, "O": {"coordination": 3.1, "bond_A": 2.12, "bader_charge_e": -1.36, "mean_born_charge_e": -2.62}}, "mean_stress_in_the_plane_GPa": -0.9, "anions'_mean_tetragonal_shift_along_a_b_c_A": [0.29, 0.06, 0.03], "effective_polar_frequency_per_cm": 195, "ions'_part_of_the_permittivity_33": {"linear": 52.0, "between fields of ±1 MV/cm": 52.4}}}, "monoclinic (P2₁/c)": {"orientation": "It has its long axis (when stress-free) along the film's normal and its twofold axis in the film's plane.", "mean_static_permittivity": {"r²SCAN+rVV10": 18.3, "r²SCAN": 18.8, "PBEsol": 19.2, "LDA": 18.3}, "static_permittivity_normal_to_the_film": {"r²SCAN+rVV10": 15.2, "r²SCAN": 15.6, "PBEsol": 15.9, "LDA": 15.0}, "static_permittivity's_principal_values": {"r²SCAN+rVV10": [14.8, 19.7, 20.4], "r²SCAN": [15.2, 20.4, 20.7], "PBEsol": [15.5, 20.7, 21.5], "LDA": [14.7, 19.5, 20.6]}, "mean_optical_permittivity": {"r²SCAN+rVV10": 4.69, "r²SCAN": 4.65, "PBEsol": 5.07, "LDA": 5.1}, "gap_eV": {"r²SCAN+rVV10": 3.57, "r²SCAN": 3.53, "PBEsol": 3.12, "LDA": 3.16, "HSE06": 4.66}, "lattice_constants_A": {"r²SCAN+rVV10": [5.24, 5.03, 5.249], "r²SCAN": [5.257, 5.043, 5.285], "PBEsol": [5.236, 5.029, 5.268], "LDA": [5.189, 4.989, 5.21]}, "what_explains_them_in_r²SCAN+rVV10": {"angles_deg": [98.6, 90.0, 90.0], "volume_per_cation_site_A3": 34.2, "density_g_per_cm3": 9.689, "by_element": {"Y": {"coordination": 6.7, "bond_A": 2.244, "bader_charge_e": 2.23, "mean_born_charge_e": 3.96, "shift_against_O_pm_per_MV_per_cm": 0.39}, "Hf": {"coordination": 6.7, "bond_A": 2.126, "bader_charge_e": 2.72, "mean_born_charge_e": 5.16, "shift_against_O_pm_per_MV_per_cm": 0.42}, "Nb": {"coordination": 6.5, "bond_A": 2.042, "bader_charge_e": 2.88, "mean_born_charge_e": 6.17, "shift_against_O_pm_per_MV_per_cm": 0.44}, "O": {"coordination": 3.4, "bond_A": 2.125, "bader_charge_e": -1.35, "mean_born_charge_e": -2.58}}, "mean_stress_in_the_plane_GPa": -0.7, "effective_polar_frequency_per_cm": 341, "ions'_part_of_the_permittivity_33": {"linear": 10.7, "between fields of ±1 MV/cm": 10.7}}}}, "r²SCAN+rVV10_structure_of_the_polar_phase": {"cell_A": [[10.48, 0.0, 0.0], [0.0, 10.061, 0.0], [0.019, 0.047, 10.113]], "fractional_positions": {"Y": "0.9873 0.9931 0.9984; 0.4866 0.4959 0.4993", "Hf": "0.9830 0.9913 0.4997; 0.0160 0.7577 0.7485; 0.0148 0.7587 0.2505; 0.9850 0.4910 0.9998; 0.9840 0.4914 0.5001; 0.0171 0.2582 0.7470; 0.0184 0.2594 0.2507; 0.7659 0.9909 0.7512; 0.7665 0.9901 0.2499; 0.7359 0.7603 0.0036; 0.7328 0.7612 0.5026; 0.7666 0.4914 0.2479; 0.7314 0.2573 0.0019; 0.7353 0.2566 0.4985; 0.4832 0.9907 0.9991; 0.4848 0.9918 0.5027; 0.5141 0.7594 0.7493; 0.5164 0.7604 0.2491; 0.4838 0.4922 0.0003; 0.5147 0.2584 0.7501; 0.2650 0.9894 0.7499; 0.2635 0.9903 0.2477; 0.2332 0.7560 0.9980; 0.2320 0.7590 0.4986; 0.2661 0.4892 0.7500; 0.2665 0.4922 0.2499; 0.2328 0.2585 0.0013; 0.2349 0.2587 0.5007", "Nb": "0.7664 0.4907 0.7519; 0.5155 0.2582 0.2522", "O": "0.8639 0.8471 0.8700; 0.8812 0.8552 0.6243; 0.8673 0.8557 0.3763; 0.8746 0.8471 0.1299; 0.9312 0.5823 0.8121; 0.8121 0.5866 0.5769; 0.9313 0.5896 0.3205; 0.8150 0.5865 0.0669; 0.8596 0.3585 0.8715; 0.8840 0.3557 0.6250; 0.8656 0.3567 0.3750; 0.8840 0.3555 0.1237; 0.9276 0.0934 0.8066; 0.8135 0.0882 0.5652; 0.9317 0.0915 0.3197; 0.8082 0.0929 0.0746; 0.6172 0.8874 0.8757; 0.6317 0.9035 0.6258; 0.6170 0.8953 0.3757; 0.6311 0.8972 0.1247; 0.6877 0.6478 0.8161; 0.5690 0.6750 0.5745; 0.6806 0.6556 0.3251; 0.5681 0.6605 0.0684; 0.6179 0.3976 0.8727; 0.6449 0.3914 0.6310; 0.6166 0.3836 0.3661; 0.6311 0.3930 0.1248; 0.6777 0.1558 0.8268; 0.5643 0.1646 0.5678; 0.6783 0.1599 0.3157; 0.5593 0.1641 0.0763; 0.3673 0.8548 0.8754; 0.3828 0.8564 0.6262; 0.3668 0.8609 0.3748; 0.3851 0.8546 0.1238; 0.4347 0.5897 0.8190; 0.3087 0.5948 0.5758; 0.4284 0.5942 0.3069; 0.3149 0.5853 0.0646; 0.3685 0.3552 0.8779; 0.3771 0.3481 0.6292; 0.3681 0.3476 0.3685; 0.3875 0.3517 0.1279; 0.4328 0.0885 0.8181; 0.3159 0.0872 0.5658; 0.4382 0.0973 0.3140; 0.3149 0.0867 0.0668; 0.1230 0.8871 0.8683; 0.1316 0.8944 0.6228; 0.1146 0.8960 0.3737; 0.1391 0.8862 0.1286; 0.1785 0.6532 0.8214; 0.0608 0.6629 0.5663; 0.1815 0.6595 0.3204; 0.0622 0.6608 0.0675; 0.1146 0.3907 0.8755; 0.1319 0.3963 0.6247; 0.1181 0.3951 0.3762; 0.1346 0.4010 0.1249; 0.1814 0.1570 0.8223; 0.0667 0.1612 0.5682; 0.1849 0.1587 0.3205; 0.0707 0.1707 0.0771"}}, "notes_on_the_results": {"doubts": ["In every method the tetragonal cell has distorted with the cell's own period, and only 61 to 79% of the Hf and Zr that could have eight bonds keep them. That can halve its permittivity."]}, "run_times": ["one phase's search with PET-MAD, and its r²SCAN+rVV10 relaxations in our DFT code, 6 runs (96 atoms): 163 to 267 s each on 8 vCPUs (AMD EPYC).", "one phase's r²SCAN+rVV10 relaxations in our DFT code as a clamped film, with starts and steps from PET-MAD, 3 runs (96 atoms): 178 to 361 s each on 8 vCPUs (AMD EPYC, Intel Xeon).", "r²SCAN+rVV10 relaxations and responses to fields and strains, for 3 phases, in our DFT code (96 atoms): 6,181 s on 16 vCPUs (Intel Xeon).", "the phases relaxed again in r²SCAN, in our DFT code, with steps from PET-MAD (96 atoms): 326 s on 8 vCPUs (Intel Xeon).", "r²SCAN relaxations and responses to fields and strains, for 3 phases, in our DFT code (96 atoms): 2,400 s on 16 vCPUs (Intel Xeon).", "the phases relaxed again in PBEsol, in our DFT code, with steps from PET-MAD (96 atoms): 132 s on 8 vCPUs (AMD EPYC).", "PBEsol relaxations and responses to fields and strains, for 3 phases, in our DFT code (96 atoms): 2,220 s on 16 vCPUs (Intel Xeon).", "the phases relaxed again in LDA, in our DFT code, with steps from PET-MAD (96 atoms): 200 s on 8 vCPUs (AMD EPYC).", "LDA relaxations and responses to fields and strains, for 3 phases, in our DFT code (96 atoms): 1,296 s on 16 vCPUs (AMD EPYC).", "HSE06 single points in our DFT code, with a search for lower electronic states (96 atoms): 887 s on 16 vCPUs (AMD EPYC)."]}